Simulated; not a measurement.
{"formula": "CuGaCr4Te8", "space_group": "F-43m", "property": "electric field gradients and quadrupole couplings", "method": {"name": "r²SCAN+rVV10", "program": "dft", "known_error": "In our tests on 74 crystals, none a known magnet or with a U, 83 quadrupole couplings lay typically 10% from the measured ones, but small ones can be far off, and in four salts with nearly degenerate d orbitals Fe's Mössbauer splittings were mostly 1.6 to 3 times too large."}, "notes": ["The gradients are for atoms at rest. Vzz is the tensor's principal value of largest size. A coupling is the size of eQVzz/h, for the isotope's tabulated quadrupole moment Q (Stone, IAEA, INDC(NDS)-0833, 2021). A site's number counts its element's sites in the structure's order.", "Spin–orbit coupling is left out, which can move the gradients at and beside Te. In our tests it moved some heavy elements' by next to nothing, and Bi's in Bi₂Se₃ by over half.", "The gradients are those of the magnetic state, whose order, uneven filling of the orbitals or slight distortion can give a site a gradient or an asymmetry that the structure's symmetry forbids. Where it makes a site's atoms differ, the largest is given. An NQR line leaves out the hyperfine field of that order, which would split it.", "The remaining notes are on the crystal's structure and ground state.", "r²SCAN+rVV10 can give a metal moments that are too large, or that the real one lacks, and can choose the wrong order."], "caution": "Some of these results are doubtful; see the notes after them.", "values": {"sites": {"Cu": {"Vzz_1e21_V_per_m2": 0.0}, "Ga": {"Vzz_1e21_V_per_m2": 0.0}, "Cr": {"Vzz_1e21_V_per_m2": -1.22, "asymmetry": 0.0, "Vzz_axis": "along ⟨111⟩", "isotope": "53Cr", "quadrupole_coupling_size_MHz": 4.41, "highest_NQR_line_MHz": 2.2}, "Te1": {"Vzz_1e21_V_per_m2": 28.0, "asymmetry": 0.0}, "Te2": {"Vzz_1e21_V_per_m2": 3.37, "asymmetry": 0.0}}}, "structure": {"cell": {"a": 11.297}, "sites": [["Cu", "4a", 0, 0, 0], ["Ga", "4c", 0.25, 0.25, 0.25], ["Cr", "16e", 0.6287, 0.6287, 0.6287], ["Te", "16e", 0.3849, 0.3849, 0.3849], ["Te", "16e", 0.8681, 0.8681, 0.8681]], "relaxed_in": "r²SCAN+rVV10", "starting_structure": "a calculated one, made by putting other elements into a structure from the Materials Project or the Crystallography Open Database and relaxing it with the learned potential PET-OMat"}, "ground_state": {"method": "r²SCAN+rVV10", "program": "dft", "energy_above_hull_meV_per_atom": 0, "magnetic_order": "ferromagnetic", "kind_of_order_is_decided_in_this_method": false}, "notes_on_the_results": {"notes": ["Among the atoms of Cr, Vzz lies along 4 different directions.", "By Löwdin's projections, Cr's d orbitals hold 4.86 electrons, and dxy + dx²−y² − (dxz + dyz)/2 − dz² is −0.04, with z along the axis of Vzz. These counts move charge from anions to cations, so they compare only between sites with like neighbours, and to about 0.03 electron. A positive imbalance makes Vzz more positive, but uneven p orbitals, which aren't counted, often outweigh it.", "At Te1 and Te2, a coarser mesh of k-points may change the gradient by up to a quarter, or by 0.04 × 10²¹ V/m² where it is small.", "The remaining notes are on the crystal's structure and ground state.", "The magnetic order is undecided, since the lowest states are too close to rank with confidence.", "Spin–orbit coupling takes the ground state's density of states at the Fermi level from 0.08 to 0.11 per eV per atom."]}, "run_times": {"this_property": ["r²SCAN+rVV10 single point with electric field gradients, 2 runs (14 atoms, spin-polarised): 49 s (8×8×8 k-mesh) and 55 s (7×7×7 k-mesh) on 16 vCPUs (AMD EPYC).", "r²SCAN+rVV10 single point (14 atoms, 432 k-points, spin-polarised): 60 s on 16 vCPUs (AMD EPYC).", "Together these used 44 vCPU-minutes."]}}